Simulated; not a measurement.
{"formula": "AgScTe2", "space_group": "R-3m", "property": "spin–orbit splittings at the band edges", "method": {"name": "r²SCAN with spin–orbit coupling", "program": "dft", "known_error": "In our tests on 11 semiconductors with no atom heavier than tellurium, r²SCAN's split-off energies were typically 5% under the measured ones (in Carrier and Wei, arXiv:cond-mat/0403409), while its gaps are usually too narrow, and its spin splittings have had only one test against measurement (Sakano et al., arXiv:1205.3005)."}, "notes": ["The bands, and so the gap, were made self-consistent with spin–orbit coupling, with no atom moved.", "The crystal has an inversion, which with time reversal keeps every level twofold, so no band's spins are split.", "Coordinates of k are in the reciprocal axes of the conventional cell.", "The remaining notes are on the crystal's structure and ground state.", "r²SCAN+rVV10 puts Cu's and Ag's filled d levels too high, so such a compound's gap is typically 0.6 to 1.1 eV too narrow, and can close.", "With spin–orbit coupling a gap in r²SCAN+rVV10 is usually too narrow, so it needn't be nearer the real one than the gap without."], "caution": "The crystal's structure or ground state is in some doubt; see the notes after the results.", "values": {"r²SCAN_gap_without_the_coupling_eV": 0.57, "r²SCAN_gap_with_the_coupling_eV": 0.31, "valence_top_at": "zone-boundary point k = (0, 0, 1.5)", "conduction_bottom_at": "zone-boundary point k = (0, 0.5, 1)", "valence_spin_splitting_meV": 0, "valence_spin_splitting_coefficient_α_eV_Å": 0, "conduction_spin_splitting_meV": 0, "conduction_spin_splitting_coefficient_α_eV_Å": 0}, "structure": {"cell": {"a": 4.188, "c": 20.862}, "sites": [["Ag", "3a", 0, 0, 0], ["Sc", "3b", 0, 0, 0.5], ["Te", "6c", 0, 0, 0.2471]], "relaxed_in": "r²SCAN+rVV10", "starting_structure": "a calculated one from the Alexandria database"}, "ground_state": {"method": "r²SCAN+rVV10", "program": "dft", "energy_above_hull_meV_per_atom": 62, "magnetic_order": "none"}, "notes_on_the_results": {"notes": ["Without the coupling, neither edge is a threefold level that lies clear of the other bands, so no split-off energy is given.", "The remaining notes are on the crystal's structure and ground state.", "Another structure of this formula, one built by analogy with a form of AgScSe₂, in space group P-3m1, lies 58 meV per atom below the crystal."]}, "run_times": {"this_property": ["r²SCAN single point, 2 runs (4 atoms): 4 s (108 k-points) and 8 s (392 k-points) on 4 vCPUs (Intel Xeon).", "r²SCAN single point with band energies, 4 runs (4 atoms, 242 k-points): from 5 s (bands at 27 k-points) to 13 s (bands at 150 k-points) on 4 vCPUs (Intel Xeon), summing to 31 s.", "r²SCAN+SOC single point with band energies (4 atoms, 196 k-points, with a search for the band edges over many further k-points): 9 s on 16 vCPUs (Intel Xeon).", "Together these used 5.3 vCPU-minutes."]}}